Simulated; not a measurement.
{"formula": "LiSn2As2", "space_group": "R-3m", "property": "relaxed structure and ground state", "method": {"name": "PBEsol", "program": "dft", "in_general": "The crystal is relaxed with density functional theory in a plane-wave PAW code, using PBEsol, a GGA functional, with spin. DFT starts from a learned potential's guess (PET-MAD or PET-OMat) where that lies near the starting structure, and from the starting structure too where the guess goes far. A few collinear magnetic orders are tried wherever a moment survives, and the relaxation keeps the starting symmetry unless such an order lowers it. All this is at 0 K, for perfectly ordered crystals, without zero-point energy, spin–orbit coupling, a Hubbard U or long-range dispersion forces.", "caveats": ["The real crystal has Sn in place of some of this Li. This is the ideal LiSn₂As₂."]}, "values": {"volume_Å3_per_atom": 22.8, "density_g_per_cm3": 5.74, "formation_energy_eV_per_atom": -0.254, "band_gap_eV": 0.0, "magnetic_order": "none"}, "structure": {"cell": {"a": 3.986, "c": 24.855}, "sites": [["Li", "3a", 0, 0, 0], ["Sn", "6c", 0, 0, 0.2143], ["As", "6c", 0, 0, 0.3959]], "relaxed_in": "PBEsol", "starting_structure": "a calculated one, made by putting other elements into a structure from the Materials Project or the Crystallography Open Database and relaxing it with the learned potential PET-OMat", "before_relaxation": {"space_group": "R-3m", "cell": {"a": 4.015, "c": 26.041}, "sites": [["Li", "3a", 0, 0, 0], ["Sn", "6c", 0, 0, 0.2144], ["As", "6c", 0, 0, 0.3977]]}}, "notes_on_the_results": {"notes": ["Relaxed LiSn₂As₂: space group R-3m, 5 atoms in the primitive cell, 22.80 Å³ per atom, 5.74 g/cm³", "Neighbours: Li has 6 As at 2.78 Å [LiAs₆ octahedron]. Sn has 3 As at 2.70 Å and 3 Sn at 3.30 Å. As has 3 Sn at 2.70 Å and 3 Li at 2.78 Å. The shortest Li–Sn distance is 3.75 Å and Li–Li 3.99 Å.", "Formation energy: −0.254 eV per atom, from bcc Li (space group Im-3m), white Sn (space group I4_1/amd; PBEsol puts this form 26 meV per atom lower than grey Sn) and grey As (space group R-3m).", "Magnetism: no moments survive from a start with parallel spins.", "Band gap (PBEsol): none, so it is a metal. The density of states at the Fermi level, averaged over about 0.1 eV, is 0.30 per eV per atom."]}, "run_times": {"this_calculation": ["The learned potential PET-MAD, first guess at the structure, which DFT may not use (5 atoms): 10 s on 4 vCPUs (Intel Xeon).", "PBEsol single point, 3 runs (5 atoms): from 4 s (100 k-points, spin-polarised) to 5 s (338 k-points, spin-polarised, light settings) on 4 vCPUs (AMD EPYC), summing to 13 s.", "PBEsol relaxation, 2 runs (5 atoms, 7 steps): 14 s (800 k-points) and 21 s (392 k-points) on 4 vCPUs.", "PBEsol single point with band energies (5 atoms, 400 k-points, bands at 276 k-points): 11 s on 4 vCPUs (AMD EPYC).", "Together these used 4.6 vCPU-minutes."]}}